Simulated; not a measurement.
{"formula": "Eu6In2NH", "space_group": "Fm-3m", "property": "plasma frequency and Fermi velocity", "method": {"name": "r²SCAN+rVV10", "program": "The DFT code and BoltzTraP2 26.3.1", "known_error": "In our tests on 28 metals, its plasma frequencies missed the measured ones by 13% in the median and were mostly too high, most of all in the magnets Fe and FeSn, at 1.7 and 2.6 times the measured."}, "notes": ["BoltzTraP2 interpolated the bands from 1869 irreducible k-points. The sums over the Fermi surface are at 300 K, without spin–orbit coupling, averaged over magnetic domains. The plasma frequency is Drude's, unscreened. All electrons are taken to have one mean free path λ, which isn't calculated. Correlations that make electrons heavier are left out.", "These are the figures of the magnetic order that is given, and can change much with that order.", "The remaining notes are on the crystal's structure and ground state.", "r²SCAN can make the volume of a compound of divalent Eu 5% too small. It also binds trivalent Eu too weakly, by about 0.6 eV for each Eu atom beyond its usual error, in our test against measurement."], "caution": "Some of these results are doubtful; see the notes after them.", "values": {"plasma_frequency_eV": 1.65, "rms_fermi_velocity_1e5_m_per_s": 1.65, "resistivity_times_mean_free_path_1e-16_ohm_m2": 37.3}, "structure": {"cell": {"a": 10.131}, "sites": [["Eu", "24e", 0.242, 0, 0], ["In", "8c", 0.25, 0.25, 0.25], ["N", "4a", 0, 0, 0], ["H", "4b", 0.5, 0.5, 0.5]], "relaxed_in": "r²SCAN+rVV10", "starting_structure": "a guess, made by putting other elements into another crystal's structure, and relaxing or resizing it with learned potentials"}, "ground_state": {"method": "r²SCAN+rVV10", "program": "dft", "energy_above_hull_meV_per_atom": 0, "magnetic_order": "antiferromagnetic", "kind_of_order_is_decided_in_this_method": false}, "notes_on_the_results": {"notes": ["On their own k-mesh, these sums have 0.99 states per eV and atom at the Fermi level.", "r²SCAN+rVV10 puts europium's filled 4f states too high, so the real crystal may be a semiconductor, with no Fermi surface.", "The remaining notes are on the crystal's structure and ground state.", "The magnetic order is undecided, since the lowest states are too close to rank with confidence.", "In its magnetic order, a distortion strains the crystal by up to 1.7% and shifts atoms by up to 0.02 Å, which is averaged out in the structure that is given.", "r²SCAN puts europium's filled 4f states too high, which often closes a gap. In that functional the crystal's electrons nearly fill whole bands, so the real one may well be a semiconductor.", "r²SCAN+rVV10 can choose the wrong magnetic order in a metal."]}, "run_times": {"this_property": ["r²SCAN+rVV10 single point with band energies, 18 runs (20 atoms, 216 k-points, spin-polarised): from 49 s (bands at 24 k-points) to 5.4 min (bands at 320 k-points) on 16 vCPUs, summing to 44 min.", "BoltzTraP2, band interpolation and Boltzmann transport, 6 runs (20 atoms): from 7 s (82 bands, 24 irreducible k-points) to 87 s (84 bands, 1,869 irreducible k-points) on 4 vCPUs (AMD EPYC), summing to 2.5 min.", "Together these used 12 vCPU-hours."]}}